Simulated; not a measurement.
{"title": "Selective deposition: a molecule's loss from a full layer of BuPO₃H₂ [butylphosphonic acid] on amorphous WO₃ with 4.1 OH per nm² (a model of tungsten's native oxide), by H₂ [hydrogen]", "notation": "A star marks what is bound to the surface. Where an atom or a bond is called the face's, it may be the layer's.", "scope": "Only a few sorts of loss were searched, and “the by-product” is whatever leaves the layer. No other isomer of what leaves was searched.", "series": [{"series": "Selective deposition: a molecule's loss from a layer of BuPO₃H₂ [butylphosphonic acid] on each surface, by H₂ [hydrogen]", "what_changes": "the surface"}, {"series": "Selective deposition: a molecule's loss from a layer of each inhibitor on amorphous WO₃ with 4.1 OH per nm² (a model of tungsten's native oxide), by H₂ [hydrogen]", "what_changes": "the inhibitor"}, {"series": "Selective deposition: a molecule's loss from a layer of BuPO₃H₂ [butylphosphonic acid] on amorphous WO₃ with 4.1 OH per nm² (a model of tungsten's native oxide), by each co-reactant", "what_changes": "the co-reactant"}], "method": {"slab": "The slab is a free film of fixed area, which a learned potential quenched from the melt, gave three split water molecules on top, and annealed. r²SCAN+rVV10 then relaxed it, and found no lower form in three anneals of 2 ps from 700 K. Its lower part is held, and its back is bare. It carries a layer of PC₄H₁₀O₃ from BuPO₃H₂, held by O–W bonds, in place of some of the face's OH (BuPO₃H₂ + OH* → PC₄H₁₀O₃* + H₂O), with 2 in the cell, or 1.4 per nm². Learned potentials proposed that packing, and it's full by our own criterion. For each sort of loss up to three molecules were tried, from the half that the potential finds better held (or the nearest pairs, for a disulfide), and the easiest is given. A weaker one may go sooner, and the last ones later. For this record DFT relaxed all but the 41 held atoms of the slab's 137 (W₂₄P₂C₈H₂₄O₇₉), in a periodic cell of 13.00 by 13.00 Å at 120° (1.46 nm²) that is 30 Å high.", "dft": "Plane-wave PAW DFT, with a cutoff of 540 eV (around which the plane waves fade out), the Γ point alone, Gaussian smearing of 0.01 eV and a dipole correction. Each gas is one molecule in a box, at the same cutoff. Structures were converged on r²SCAN+rVV10's own forces, to 0.03 eV/Å unless a doubt says otherwise, by our optimiser, in which a learned potential only chooses the next point. Each energy is then a single point with a search for lower electronic states, magnetic ones included. The values in HSE06-D3(BJ), optB88-vdW, rev-vdW-DF2 and ωB97M-V are such single points on r²SCAN+rVV10's structures, and not those methods' own minima or saddles.", "search_for_poses": "The bound state is the lowest unreacted one that the searches for reactions met, so only places near the reacting sites were tried.", "search_for_reactions": "The sorts of reaction were chosen by rule, from the molecule's groups and the face's sites. Each was searched with the potential PET-MAD (PET-MAD-S 1.6, learned from r²SCAN without spin), with D3(BJ) added, from many docked starts at a few sites of each kind, by climbing from half-made bonds and by driving them. DFT followed the likeliest paths of the likeliest sorts, going by their tops and by how firmly their products are held. A product is its own path's unless its outcome says otherwise, and a lower one may lie at another site. A saddle has a negative curvature in DFT, and was followed down on both sides. No barrier was searched for between the gas, the bound state and a path's own start. A lower path, or another reaction altogether, may exist.", "warnings": "The optimiser's points go through the program's interface for dynamics, which can warn of a trajectory's energy whenever the search jumps to an unrelated structure. A real change of electronic state at a given structure shows against its single point, and is then listed as a doubt.", "states": "All of these are r²SCAN+rVV10's, unless a key names another method. An atom's number is its place in the cell, and a bonded neighbour is any atom within about 1.3 times the sum of the covalent radii, which at a saddle can be a mere contact. Energies count from the surface before the step, with any arriving gas far away. An imaginary wavenumber is from DFT's curvature along a direction that the optimiser's model gave, so its size is a lower limit. A slab's gap and edges are those of the whole thin slab at its k-points, surface states and underside included, so they aren't the material's own. Where a molecule has no bound empty level, its LUMO is a state of its box. The dipole is the whole cell's, and is positive where its positive end is on top. Lists of vibrations hold the other atoms still, and so can give a smaller imaginary one. Positions are those of the molecule and the atoms that hold it, with the vacuum along +z."}, "known_errors": ["This method's transition states missed our check against measurements: r²SCAN+rVV10 put 18 of 19, mostly of small molecules on silicon and metals, lower against the gas than experiments do, and was off by 0.38 eV on average (76% of their mean size, or 3.7 decades in a rate at 250 °C), and rev-vdW-DF2 by 0.30 eV (59%). A second check judged r²SCAN+rVV10's mean errors by pass marks that we fixed beforehand. Its measurements are mostly of small molecules, and its desorptions mostly of weakly bound ones, near 200 K. The 55 free-energy barriers to desorption from metals were 22% off, mostly too high, which passes, but is no better than guessing one value for all (rev-vdW-DF2 was 30% off, mostly too low, and misses). Without Au and Ag r²SCAN+rVV10's error is 32%, which would miss. The 31 on bare oxides and graphite were 18% off, which passes (rev-vdW-DF2 was 29% off, and misses). The 20 prefactors of desorption were 1.5 decades off, mostly too high, which only just passes, but is no better than guessing one value for all. The 16 free-energy barriers to a first reaction on metals were 26% off, mostly too low, which misses (rev-vdW-DF2 was 26% off, mostly too low, and misses). The 14 free-energy barriers to a layer's decomposition on metals were 51% off, mostly too high, which misses, and is no better than guessing one value for all (rev-vdW-DF2 was 50% off, and misses). The worst was four times too high, in a perfect layer that left its fragments no free site, and 3 more layers gave no value. The 10 chances that a precursor reacts at a collision were 4.2 decades off, too high in 8, which misses, and is no better than guessing one value for all (rev-vdW-DF2 was 4.0 decades off, too high in 8, and misses). About half of those references are our estimates from the dose that saturates a face, whereas the calculation is for its best site. The 12 chances that H₂ or CH₄ reacts at a collision with a metal were 1.6 decades off, too high in 12, which passes (rev-vdW-DF2 was 1.0 decades off, too high in 10, and passes). The 43 full layers' densities were 27% off, which misses. On metals the outcome was right for 42 of 43 molecules that react on heating, and 18 of 27 that leave whole, which misses. Another 5 of its slowest cases hadn't ended. No rate was checked for a precursor of Mo, Ru or Hf, on a native oxide, or for any precursor on a layer.", "Outside the rates, energies are electronic ones, extrapolated to no smearing, with no zero-point, thermal or entropy terms and no spin–orbit coupling. They hold for this slab and coverage, and the slab's size wasn't varied for this case.", "The layer is one small, perfect patch, and its neighbours' rearranging adds noise to every energy. A molecule beside a gap, a step or an earlier loss may go much sooner. One that has made further bonds to the face or to its neighbours, which this layer leaves out, may go much later.", "These are calculated steps on ideal slabs, and no forecast of whether or where a film grows, even where the methods agree. A rule that we built on such steps called 22 of 50 published cases of selective deposition rightly (44%), where always saying “no selectivity” gets 25."], "doubts": ["This is one patch of 1.5 nm² of one glass, whose sites differ from each other and from other patches'. All of its W is W(VI), where a real native oxide has lower oxides and the metal beneath it, which can take or give electrons.", "Some of these results are doubtful; see the notes after them."], "binding": {"value": {"quantity": "adsorption energy, which is negative where it binds. With its sign turned it's the barrier to desorption, if none lies in the way of adsorption", "eV": {"r²SCAN+rVV10": -0.1, "HSE06-D3(BJ)": -0.09, "optB88-vdW": -0.13, "rev-vdW-DF2": -0.09, "ωB97M-V": -0.12}, "agreement": "The slab's 5 methods with dispersion agree on the sign, and span 0.04 eV, about a value near zero."}, "held_by": "no bond or hydrogen bond, going by distances", "shortest_distances_Å": {"its H to the face's O": 2.5}, "states": {"the surface alone": {"bonded_neighbours_Å": {"O73": "W29 1.70", "O77": "W41 1.71"}, "bader_charges_e": {"O73": -0.87, "O77": -0.88}, "gap_eV": {"r²SCAN+rVV10": 2.77, "HSE06-D3(BJ)": 3.77}, "band_edges_from_the_vacuum_eV": {"r²SCAN+rVV10": {"highest_filled": -7.62, "lowest_empty": -4.85}, "HSE06-D3(BJ)": {"highest_filled": -8.4, "lowest_empty": -4.63}}, "dipole_e_Å": 0.79}, "the free molecule": {"bonded_neighbours_Å": {"H138": "H139 0.74", "H139": "H138 0.74"}, "bader_charges_e": {"H138": 0.0, "H139": 0.0}, "homo_lumo_gap_eV": {"r²SCAN+rVV10": 10.91, "HSE06-D3(BJ)": 11.49}}, "the bound molecule": {"bonded_neighbours_Å": {"O73": "W29 1.70", "O77": "W41 1.71", "H138": "H139 0.75", "H139": "H138 0.75"}, "bader_charges_e": {"O73": -0.88, "O77": -0.88, "H138": -0.01, "H139": 0.01, "sum over the atoms from the gas": 0.01}, "gap_eV": {"r²SCAN+rVV10": 2.76, "HSE06-D3(BJ)": 3.76}, "dipole_e_Å": 0.79}}, "vibrations": {"method": "r²SCAN+rVV10, harmonic, with imaginary wavenumbers written as negative", "moving_atoms": "H2", "zero_point_energy_less_the_reactants_eV": 0.07, "wavenumbers_per_cm": [4373, 341, 284, 249, 188, 107]}, "positions_Å": "W29 8.35 9.80 15.61; W41 15.34 9.75 14.37; O73 9.26 9.64 17.03; O77 14.79 9.03 15.83; H138 11.77 9.91 16.63; H139 12.47 9.73 16.49"}, "notes_on_the_binding": ["HSE06-D3(BJ)'s values are less sure, since the program warned of the surface alone and the bound molecule (dispersion reference change)."], "reactions": [{"sort": "the group's replacement by the co-reactant", "equation": "C₄H₁₀O₃P* + H₂ → BuPO₃H₂ + H*", "reacting_bonds": {"where_the_path's_search_began": "at a W atom bonded to six O, for the first molecule that was tried", "bonds_to_form": ["H139–O108", "H138–W72"], "bonds_to_break": ["H138–H139"], "bonds_free_to_break_or_stay": ["O107–W72"]}, "outcome": "One saddle was found on the path. DFT relaxed another start at this site to a minimum with the by-product still adsorbed, and that gives the products on the surface. This path wasn't joined to it.", "doubts": ["Some of these results are doubtful; see the notes after them."], "values": [{"quantity": "barrier, from the bound molecule to the highest saddle", "eV": {"r²SCAN+rVV10": 2.2, "HSE06-D3(BJ)": 2.19, "optB88-vdW": 2.27, "rev-vdW-DF2": 2.17, "ωB97M-V": 2.47}, "agreement": "The slab's 5 methods with dispersion span 0.30 eV, or 14% of r²SCAN+rVV10's value."}, {"quantity": "energy of the highest saddle, from the reactants apart", "eV": {"r²SCAN+rVV10": 2.11, "HSE06-D3(BJ)": 2.1, "optB88-vdW": 2.14, "rev-vdW-DF2": 2.08, "ωB97M-V": 2.35}, "agreement": "The slab's 5 methods with dispersion agree on the sign, and span 0.27 eV, or 13% of r²SCAN+rVV10's value."}, {"quantity": "reaction energy with all the products on the surface, from the reactants apart", "eV": {"r²SCAN+rVV10": 1.07, "HSE06-D3(BJ)": 0.9, "optB88-vdW": 1.11, "rev-vdW-DF2": 1.06, "ωB97M-V": 0.88}, "agreement": "The slab's 5 methods with dispersion agree on the sign, and span 0.23 eV, or 21% of r²SCAN+rVV10's value."}, {"quantity": "reaction energy with the by-product in the gas, from the reactants apart", "eV": {"r²SCAN+rVV10": 2.51, "HSE06-D3(BJ)": 2.29, "optB88-vdW": 2.65, "rev-vdW-DF2": 2.35, "ωB97M-V": 2.27}, "agreement": "The slab's 5 methods with dispersion agree on the sign, and span 0.38 eV, or 15% of r²SCAN+rVV10's value."}, {"quantity": "desorption energy of the by-product, which includes the surface's relaxation afterwards, with no barrier searched for", "eV": {"r²SCAN+rVV10": 1.43, "HSE06-D3(BJ)": 1.39, "optB88-vdW": 1.54, "rev-vdW-DF2": 1.29, "ωB97M-V": 1.38}, "agreement": "The slab's 5 methods with dispersion agree on the sign, and span 0.25 eV, or 17% of r²SCAN+rVV10's value."}], "notes": ["HSE06-D3(BJ)'s values are less sure, since the program warned of the surface before the step, the path's start, the saddle, the path's end, the surface after the step and the products together on the surface (dispersion reference change)."], "states": [{"state": "the path's start", "is": "a minimum", "energy_eV": -0.1, "lengths_Å": {"H139–O108": 4.07, "H138–W72": 6.72, "H138–H139": 0.75, "O107–W72": 1.94}, "bonded_neighbours_Å": {"W72": "O38 1.77, O8 1.82, O89 1.89, O107 1.94, O7 2.01, O78 2.05", "O107": "P106 1.57, W72 1.94", "O108": "P106 1.50", "H138": "H139 0.75", "H139": "H138 0.75"}, "bader_charges_e": {"W72": 3.18, "O107": -1.41, "O108": -1.52, "H138": -0.01, "H139": 0.01, "sum over the atoms from the gas": 0.01}, "gap_eV": {"r²SCAN+rVV10": 2.76, "HSE06-D3(BJ)": 3.76}, "dipole_e_Å": 0.79}, {"state": "the saddle", "is": "a saddle", "energy_eV": 2.11, "lengths_Å": {"H139–O108": 1.19, "H138–W72": 2.0, "H138–H139": 0.99, "O107–W72": 2.03}, "angles_deg": {"H138–H139–O108": 163, "H139–H138–W72": 124, "O107–W72–H138": 70}, "imaginary_wavenumber_per_cm": 793, "bonded_neighbours_Å": {"W72": "O38 1.78, O8 1.82, O89 1.93, O107 2.03, O7 2.05, O78 2.13, H138 2.00", "O107": "P106 1.56, W72 2.03", "O108": "H139 1.19, P106 1.55", "H138": "H139 0.99, W72 2.00", "H139": "H138 0.99, O108 1.19"}, "bader_charges_e": {"W72": 3.1, "O107": -1.45, "O108": -1.41, "H138": -0.36, "H139": 0.45}, "gap_eV": {"r²SCAN+rVV10": 2.16, "HSE06-D3(BJ)": 3.0}, "dipole_e_Å": 0.86}, {"state": "the path's end", "is": "a minimum", "energy_eV": 1.25, "lengths_Å": {"H139–O108": 0.98, "H138–W72": 1.66, "H138–H139": 4.37, "O107–W72": 2.04}, "bonded_neighbours_Å": {"W72": "H138 1.66, O38 1.77, O8 1.96, O89 1.99, O7 2.02, O107 2.04, O78 2.07", "O107": "P106 1.52, W72 2.04", "O108": "H139 0.98, P106 1.56", "H138": "W72 1.66", "H139": "O108 0.98"}, "bader_charges_e": {"W72": 2.93, "O107": -1.47, "O108": -1.44, "H138": -0.15, "H139": 0.66}, "gap_eV": {"r²SCAN+rVV10": 1.99, "HSE06-D3(BJ)": 2.89}, "dipole_e_Å": 0.97}, {"state": "the surface after the step", "is": "a minimum", "lengths_Å": {"H138–W72": 1.73}, "bonded_neighbours_Å": {"W72": "H138 1.73, O38 1.77, O8 1.78, O89 1.96, O7 1.98, O78 2.08", "H138": "W72 1.73"}, "bader_charges_e": {"W72": 2.97, "H138": -0.34}, "gap_eV": {"r²SCAN+rVV10": 2.62, "HSE06-D3(BJ)": 3.53}, "band_edges_from_the_vacuum_eV": {"r²SCAN+rVV10": {"highest_filled": -7.65, "lowest_empty": -5.03}, "HSE06-D3(BJ)": {"highest_filled": -8.33, "lowest_empty": -4.79}}, "dipole_e_Å": 0.62, "other_bonds_since_the_reactants": "H98–O126 formed, and O97–H98 parted"}, {"state": "the leaving gas", "is": "a molecule of PC₄H₁₁O₃", "lengths_Å": {"H139–O108": 0.96}, "bonded_neighbours_Å": {"O107": "P106 1.47", "O108": "H139 0.96, P106 1.60", "H139": "O108 0.96"}, "bader_charges_e": {"O107": -1.54, "O108": -1.4, "H139": 0.61}, "homo_lumo_gap_eV": {"r²SCAN+rVV10": 6.8, "HSE06-D3(BJ)": 7.36}}, {"state": "the products together on the surface", "bonded_neighbours_Å": {"W72": "H138 1.72, O38 1.76, O8 1.82, O89 1.91, O78 2.01, O7 2.07", "O107": "H139 0.98, P106 1.57", "O108": "P106 1.50", "H138": "W72 1.72", "H139": "O107 0.98"}, "bader_charges_e": {"W72": 2.98, "O107": -1.43, "O108": -1.53, "H138": -0.34, "H139": 0.64}, "gap_eV": {"r²SCAN+rVV10": 2.54, "HSE06-D3(BJ)": 3.46}, "dipole_e_Å": 0.91}], "vibrations_at_its_top": {"method": "r²SCAN+rVV10, harmonic, with imaginary wavenumbers written as negative", "moving_atoms": "C4H13O6P", "zero_point_energy_less_the_reactants_eV": 0.13, "wavenumbers_per_cm": [3491, 3103, 3102, 3092, 3062, 3060, 3029, 3022, 3019, 3013, 2997, 1851, 1547, 1499, 1496, 1482, 1480, 1430, 1408, 1369, 1367, 1324, 1300, 1248, 1242, 1207, 1178, 1124, 1106, 1081, 1065, 1040, 977, 962, 928, 913, 892, 884, 882, 869, 812, 803, 772, 757, 736, 729, 713, 523, 498, 455, 416, 412, 383, 371, 337, 321, 313, 295, 291, 279, 238, 231, 199, 192, 170, 138, 86, 81, 70, 58, 42, -779]}, "positions_Å": {"the saddle": "O7 12.33 4.01 14.64; O8 9.45 5.39 14.49; O38 8.80 2.85 14.63; W72 10.29 3.80 14.76; O78 11.08 1.82 14.81; O89 10.61 3.79 12.86; C102 7.19 6.57 19.50; C103 8.59 7.14 19.40; C104 9.51 6.34 18.47; C105 9.88 4.98 19.07; P106 10.96 4.02 18.04; O107 10.24 3.47 16.77; O108 12.14 4.90 17.56; O109 11.45 2.82 18.90; H110 6.68 6.59 18.53; H111 7.18 5.53 19.85; H112 6.58 7.15 20.21; H113 9.06 7.19 20.39; H114 8.54 8.16 19.02; H115 9.01 6.20 17.50; H116 10.43 6.91 18.28; H117 10.43 5.11 20.01; H118 9.01 4.36 19.27; H119 11.60 1.99 18.37; H138 11.07 5.36 15.74; H139 11.66 5.27 16.54", "the surface after the step": "O7 12.09 4.08 14.78; O8 9.67 5.41 14.68; O38 8.63 2.83 14.54; W72 10.16 3.70 14.63; O78 10.93 1.77 14.74; O89 10.66 3.67 12.73; H138 10.38 3.55 16.33"}, "notes_on_the_results": {"doubts": ["By the surface after the step, O97–H98 parted too. The energies include that.", "Another proposed path, which might be lower, came to nothing in DFT. The path has a hump, at which no saddle was found."]}}], "rates": {"about": "Rates are by transition-state theory, from each named method's energies on r²SCAN+rVV10's structures, with a value for each temperature. The spread is the range of the methods' logarithms. rev-vdW-DF2 and optB88-vdW are close kin, so their agreement shows little. Gases are ideal, with their translation, rigid rotation, symmetry number and spin. Calculated vibrations are r²SCAN+rVV10's harmonic ones, of the whole molecule and of the surface's light atoms that it engages. A small imaginary one counts as real, and any under 50 cm⁻¹ is raised to that. Every site is taken to cover 0.2 nm², to match the calculated one, to ignore its neighbours and to trap each molecule that strikes it while it's empty. Desorption follows from that by detailed balance. “At once” marks a constant over kT/h, about 10¹³ s⁻¹, where this theory fails and no spread is given. A reaction's rate is how fast an unreacted site is converted for good, if that were its only reaction. A layer's group that leaves as a molecule counts as lost only once it's in the gas. The rate includes the wait for a molecule, so it can't exceed the collisions, and methods that all reach that limit may still differ on the barrier. Tunnelling, other conformers and a weakly bound molecule's free gliding are left out, so the spread isn't the whole error. These are single steps on an ideal face, and not rates of growth.", "celsius": [150, 250, 350, 450], "gas_pressure_Pa": 10, "log10_collisions_with_a_site_per_second": [5.3, 5.2, 5.2, 5.1], "the_whole_molecule": {"vibrations": "calculated", "entropy_of_adsorption_J_per_mol_K_at_250_C_and_1_bar": -83, "desorption": {"log10_rate_constant_per_second": {"r²SCAN+rVV10": ["at once", "at once", "at once", "at once"], "rev-vdW-DF2": ["at once", "at once", "at once", "at once"], "optB88-vdW": [12.9, 13.0, 13.0, 13.0], "HSE06-D3(BJ)": ["at once", "at once", "at once", "at once"], "ωB97M-V": ["at once", "at once", "at once", 13.1]}}, "log10_share_of_sites_taken_if_it_did_not_react": {"r²SCAN+rVV10": [-8.0, -8.1, -8.1, -8.1], "rev-vdW-DF2": [-8.1, -8.2, -8.2, -8.2], "optB88-vdW": [-7.6, -7.8, -7.9, -7.9], "HSE06-D3(BJ)": [-8.1, -8.1, -8.2, -8.2], "ωB97M-V": [-7.8, -7.9, -8.0, -8.0], "spread": [0.5, 0.4, 0.3, 0.3]}}, "reactions": [{"equation": "C₄H₁₀O₃P* + H₂ → BuPO₃H₂ + H*", "vibrations": "calculated", "over_its_transition_state_from_the_bound_molecule": {"log10_prefactor_per_second_at_250_C": 10.5, "arrhenius_activation_energy_eV_at_250_C": {"r²SCAN+rVV10": 2.18, "rev-vdW-DF2": 2.14, "optB88-vdW": 2.24, "HSE06-D3(BJ)": 2.17, "ωB97M-V": 2.45}, "log10_rate_constant_per_second": {"r²SCAN+rVV10": [-15.4, -10.5, -7.1, -4.7], "rev-vdW-DF2": [-15.1, -10.1, -6.8, -4.5], "optB88-vdW": [-16.2, -11.1, -7.6, -5.1], "HSE06-D3(BJ)": [-15.3, -10.4, -7.0, -4.6], "ωB97M-V": [-18.7, -13.1, -9.3, -6.6], "spread": [3.6, 3.0, 2.5, 2.1]}}, "log10_reverse_rate_constant_per_second": {"r²SCAN+rVV10": [0.7, 2.8, 4.3, 5.3], "rev-vdW-DF2": [0.8, 2.9, 4.4, 5.4], "optB88-vdW": [0.8, 2.9, 4.3, 5.4], "HSE06-D3(BJ)": [-1.4, 1.2, 2.9, 4.1], "ωB97M-V": [-4.6, -1.5, 0.7, 2.2], "spread": [5.4, 4.4, 3.7, 3.2]}, "desorption_of_its_by_product": {"log10_prefactor_per_second_at_250_C": 19.8, "arrhenius_activation_energy_eV_at_250_C": {"r²SCAN+rVV10": 1.37, "rev-vdW-DF2": 1.23, "optB88-vdW": 1.48, "HSE06-D3(BJ)": 1.33, "ωB97M-V": 1.32}, "log10_rate_constant_per_second": {"r²SCAN+rVV10": [3.4, 6.6, 8.7, 10.2], "rev-vdW-DF2": [5.1, 7.9, 9.8, 11.2], "optB88-vdW": [2.2, 5.6, 7.8, 9.4], "HSE06-D3(BJ)": [3.9, 7.0, 9.0, 10.5], "ωB97M-V": [4.0, 7.0, 9.1, 10.5], "spread": [2.9, 2.3, 2.0, 1.8]}}, "log10_chance_that_a_colliding_molecule_reacts_before_it_leaves": {"r²SCAN+rVV10": [-28.7, -23.8, -20.4, -18.0], "rev-vdW-DF2": [-28.4, -23.5, -20.2, -17.8], "optB88-vdW": [-29.1, -24.1, -20.7, -18.2], "HSE06-D3(BJ)": [-28.7, -23.7, -20.4, -17.9], "ωB97M-V": [-31.7, -26.2, -22.4, -19.7], "spread": [3.3, 2.7, 2.2, 1.9]}, "log10_rate_per_site_per_second": {"r²SCAN+rVV10": [-23.5, -18.6, -15.2, -12.8], "rev-vdW-DF2": [-23.2, -18.3, -15.0, -12.6], "optB88-vdW": [-23.9, -18.9, -15.5, -13.0], "HSE06-D3(BJ)": [-23.4, -18.5, -15.2, -12.8], "ωB97M-V": [-26.4, -21.0, -17.2, -14.6], "spread": [3.2, 2.7, 2.2, 2.0]}}]}, "notes_on_the_results": {"doubts": ["D3's coefficients for W switch near these structures, by a step of about 0.13 eV for each such atom, so HSE06-D3(BJ)'s values are less sure."]}, "run_times": ["r²SCAN+rVV10 relaxation, with the learned potential PET-MAD choosing the steps, 6 runs (120 to 139 atoms): 66 to 373 s each on 16 vCPUs (AMD EPYC, Intel Xeon).", "r²SCAN+rVV10 single point, with a search for lower electronic states, 9 runs (120 to 139 atoms): 105 to 406 s each on 16 vCPUs (AMD EPYC, Intel Xeon).", "r²SCAN+rVV10 relaxation of a molecule in the DFT code, with the learned potential PET-MAD choosing the steps, 2 runs (2 to 19 atoms): 13 to 131 s each on 8 vCPUs (AMD EPYC, Intel Xeon).", "r²SCAN+rVV10 single point of a molecule in the DFT code, with a search for lower electronic states, 2 runs (2 to 19 atoms): 18 to 95 s each on 8 vCPUs (AMD EPYC, Intel Xeon).", "search for the step's paths with the learned potential PET-MAD and D3(BJ) (139 atoms): 5,419 s on 32 vCPUs (Intel Xeon).", "r²SCAN+rVV10 search for saddles and their ends in the DFT code, with the learned potential PET-MAD choosing the steps (139 atoms): 12,531 s on 16 vCPUs (AMD EPYC).", "anneals by molecular dynamics, and relaxations with a learned potential, and not DFT (120 atoms): 60 s on one shared H100.", "rev-vdW-DF2 single point of a molecule in the DFT code, with a search for lower electronic states, 2 runs (2 to 19 atoms): 10 to 69 s each on 8 vCPUs (AMD EPYC, Intel Xeon).", "optB88-vdW single point of a molecule in the DFT code, with a search for lower electronic states, 2 runs (2 to 19 atoms): 10 to 72 s each on 8 vCPUs (AMD EPYC, Intel Xeon).", "HSE06-D3(BJ) single point of a molecule in the DFT code, with a search for lower electronic states (2 atoms): 9 s on 8 vCPUs (AMD EPYC).", "ωB97M-V single point of a molecule in the DFT code, with a search for lower electronic states (2 atoms): 25 s on 8 vCPUs (AMD EPYC).", "HSE06-D3(BJ) single point of a molecule in the DFT code, with a search for lower electronic states (19 atoms): 33 s on 16 vCPUs (AMD EPYC).", "ωB97M-V single point of a molecule in the DFT code, with a search for lower electronic states (19 atoms): 168 s on 16 vCPUs (Intel Xeon).", "rev-vdW-DF2 single point, with a search for lower electronic states, 2 runs (137 to 139 atoms): 62 to 64 s each on 16 vCPUs (AMD EPYC).", "optB88-vdW single point, with a search for lower electronic states, 2 runs (137 to 139 atoms): 49 to 130 s each on 16 vCPUs (AMD EPYC).", "HSE06-D3(BJ) single point, with a search for lower electronic states, 2 runs (137 to 139 atoms): 408 to 416 s each on 16 vCPUs (AMD EPYC).", "ωB97M-V single point, with a search for lower electronic states, 2 runs (137 to 139 atoms): 1,340 to 1,685 s each on 16 vCPUs (AMD EPYC).", "rev-vdW-DF2 single points on 4 structures in the DFT code, with a search for lower electronic states (139 atoms): 482 s on 16 vCPUs (Intel Xeon).", "optB88-vdW single points on 4 structures in the DFT code, with a search for lower electronic states (139 atoms): 178 s on 16 vCPUs (AMD EPYC).", "HSE06-D3(BJ) single points on 4 structures in the DFT code, with a search for lower electronic states (139 atoms): 2,806 s on 16 vCPUs (Intel Xeon).", "ωB97M-V single points on 4 structures in the DFT code, with a search for lower electronic states (139 atoms): 9,218 s on 16 vCPUs (AMD EPYC).", "r²SCAN+rVV10 force constants by finite differences in the DFT code, 16 runs (120 to 139 atoms): 161 to 2,549 s each on 16 vCPUs (AMD EPYC, Intel Xeon).", "r²SCAN+rVV10 force constants by finite differences in the DFT code, 2 runs (2 to 19 atoms): 25 to 1,241 s each on 8 vCPUs (AMD EPYC, Intel Xeon)."]}